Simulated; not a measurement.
{"formula": "MgSc5N6", "space_group": "C2/m", "property": "electric field gradients and quadrupole couplings", "method": {"name": "r²SCAN", "program": "dft", "known_error": "In our tests on 74 crystals, 83 quadrupole couplings of various elements lay typically 10% from the measured ones, and within 25% four times in five, though small ones can be far off."}, "notes": ["The gradients are for atoms at rest. Vzz is the tensor's principal value of largest size. A coupling is the size of eQVzz/h, for the isotope's tabulated quadrupole moment Q (Stone, IAEA, INDC(NDS)-0833, 2021). A site's number counts its element's sites in the structure's order."], "caution": "Some of these results are doubtful; see the notes after them.", "structure": {"cell": {"a": 5.495, "b": 9.514, "c": 5.492, "beta": 109.52}, "sites": [["Mg", "2a", 0, 0, 0], ["Sc", "2d", 0, 0.5, 0.5], ["Sc", "4g", 0, 0.3328, 0], ["Sc", "4h", 0, 0.1656, 0.5], ["N", "4i", 0.2546, 0, 0.7453], ["N", "8j", 0.2462, 0.3302, 0.7482]], "relaxed_in": "r²SCAN", "starting_structure": "a calculated one from the Alexandria database"}, "values": {"sites": {"Mg": {"Vzz_1e21_V_per_m2": 0.1, "asymmetry": 0.43, "isotope": "25Mg", "quadrupole_coupling_size_MHz": 0.484, "highest_NQR_line_MHz": 0.14}, "Sc1": {"Vzz_1e21_V_per_m2": -1.54, "asymmetry": 0.37, "Vzz_axis": "towards a neighbouring N", "isotope": "45Sc", "quadrupole_coupling_size_MHz": 8.2, "highest_NQR_line_MHz": 1.73}, "Sc2": {"Vzz_1e21_V_per_m2": -0.29, "asymmetry": 0.45, "Vzz_axis": "at 43° to its shortest bond (to N)", "isotope": "45Sc", "quadrupole_coupling_size_MHz": 1.53, "highest_NQR_line_MHz": 0.32}, "Sc3": {"Vzz_1e21_V_per_m2": 0.86, "asymmetry": 0.05, "Vzz_axis": "towards a neighbouring N", "isotope": "45Sc", "quadrupole_coupling_size_MHz": 4.58, "highest_NQR_line_MHz": 0.982}, "N1": {"Vzz_1e21_V_per_m2": -0.22, "asymmetry": 0.31, "isotope": "14N", "quadrupole_coupling_size_MHz": 0.109, "highest_NQR_line_MHz": 0.09}, "N2": {"Vzz_1e21_V_per_m2": 0.24, "asymmetry": 0.49, "isotope": "14N", "quadrupole_coupling_size_MHz": 0.117, "highest_NQR_line_MHz": 0.102}}}, "ground_state": {"method": "r²SCAN", "program": "dft", "energy_above_hull_meV_per_atom": 83, "magnetic_order": "none"}, "notes_on_the_results": {"notes": ["At Mg, N1 and N2, a coarser mesh of k-points may change the gradient by up to a quarter, or by 0.04 × 10²¹ V/m² where it is small.", "The remaining notes are on the crystal's structure and ground state.", "The ground state's Fermi level lies about 0.8 eV below a gap of about 0.9 eV, with 1 hole between them for every 12 atoms."]}, "run_times": {"this_property": ["r²SCAN single point with electric field gradients, 2 runs (12 atoms): 9 s (9×9×9 k-mesh) and 14 s (1,584 k-points) on 16 vCPUs (AMD EPYC)."]}}